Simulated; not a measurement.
{"formula": "Sc2PtCu", "space_group": "Fm-3m", "property": "Bader charges", "method": {"name": "r²SCAN, with Bader's analysis of the density", "program": "our DFT code", "known_error": "In our tests on over 100 crystals, our DFT code's and VASP's mean charges of an element differed by 0.01 e in the median, and by about 0.3 e at most, in perchlorates, where our DFT code's match a calculation with all the electrons."}, "notes": ["A Bader charge is not an oxidation state: in a salt it's usually smaller, and in an alloy it also counts how the atoms share the space.", "Our own script averages the atoms' charges, and gives any maximum of the density on a bond between two like atoms of a non-metal or metalloid to those atoms.", "Electrons between the atoms, as in an electride, count as an atom's unless the density has a maximum there.", "The values leave out spin–orbit coupling."], "values": {"mean_charges_e": {"Sc": 1.6, "Pt": -2.27, "Cu": -0.94}, "mean_basin_volumes_Å3": {"Sc": 10.7, "Pt": 28.8, "Cu": 19.0}}, "structure": {"cell": {"a": 6.517}, "sites": [["Sc", "8c", 0.25, 0.25, 0.25], ["Pt", "4a", 0, 0, 0], ["Cu", "4b", 0.5, 0.5, 0.5]], "relaxed_in": "r²SCAN", "starting_structure": "a calculated one from the Alexandria database"}, "ground_state": {"method": "r²SCAN", "program": "our DFT code", "energy_above_hull_meV_per_atom": 0, "magnetic_order": "none"}, "run_times": {"this_property": ["Our DFT code, r²SCAN single point with Bader charges (4 atoms, 15×15×15 k-mesh): 11 s on 4 vCPUs (AMD EPYC)."]}}